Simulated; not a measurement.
{"material": "amorphous SiO₂/largely crystalline HfO₂ with an oxide layer of 50% Be and 50% Ho, at 10.9×10¹⁴ cations/cm²", "family": "thinner and thicker dipole layers between amorphous silica and largely crystalline hafnia", "design": {"dopant": "Ho", "codopant": "Be", "share": 50, "cations": 12}, "added_cations_1e14_per_cm2": {"Be": 5.44, "Ho": 5.44}, "method": "Learned potentials made this structure. NEP89 quenched the two films, and PET-MAD relaxed them, and then, with every mass set to 25 u, melted the middle of the stack at 5000 K, held it at 3200 K for 4.5 ps, cooled it to 1400 K in 9 ps and then to 100 K, and relaxed it. r²SCAN in our DFT code at 500 eV (PAW, Γ point, dipole correction) then relaxed it for up to 12 steps, towards 0.12 eV/Å. Atoms tagged 0 stayed where the potentials put them, and those tagged 2 moved as one body. The undoped stacks' and crystalline oxides' values were calculated beforehand in our DFT code, with the same PAW files. A threshold shift is the vacuum step of a blank, which is the same stack with a layer of HfO₂, less this stack's. The learned potential is poor for open 4f shells, so it melted Y in place of Ho, and only the DFT relaxation tells the two apart. There Ho is trivalent, with its 4f electrons held in the core, so their levels are left out of the gap. The blank's layer has as many cations as this one. What HSE06 adds to the blank is taken from a blank with eight. No cell was tested for whether bonds still join the silica to the hafnia.", "check_against_measurements": "At this dose the method failed its check. With La, Al and Y, mean shifts from the blank were 0.37 V off, where predicting no shift gives 0.29, though the three came out in the measured order. From the stack with no layer, which wasn't the check's zero, they were 0.20 V off. The measured values were interpolated or scaled from other doses, and the other elements and quantities are unchecked at this one. No measured shift was compared for Be. No measured shift was compared for Ho.", "limits": "There is no silicon channel, gate metal or fixed charge, and the layer was put at the interface by hand. The potentials have no explicit long-range electrostatics. PET-MAD's energies favour large dipoles more than r²SCAN's do, so it probably exaggerates differences between layers. The slab's free faces can set its gap. The melt's height is fixed by an assumed volume for each oxide, which the added thickness mostly repeats.", "note": "This is one small glass. Its step scatters from glass to glass by 0.6 to 1.2 V, depending on the layer, so only the mean of many is a prediction. A state's shares are as our DFT code divides it among the atoms, and another division would give other shares.", "caution": "Some of these results are doubtful; see the notes after them.", "zero_of_the_shifts": "The blank only adds HfO₂ to HfO₂, which should shift nothing, yet its vacuum step lies 0.41 ± 0.05 V from that of the stack with no layer, for an unknown cause. So the zero of these shifts is unsure by about that much, and those from the blank were mostly more negative than the measured ones. This layer's mean shift is negative from the blank and positive from the stack with no layer, so the calculation doesn't show which way it moves a threshold.", "threshold_shift_of_all_cells_V": {"mean": -0.375, "standard_error": 0.075, "cells": 128, "mean_from_the_stack_with_no_layer": 0.035}, "r2SCAN": {"vacuum_step_hafnia_less_silica_eV": -0.387, "slab_gap_eV": 4.074, "highest_filled_state_shares": {"O": 0.95, "Si": 0.0, "Hf": 0.05, "Ho": 0.0, "Be": 0.0}, "lowest_empty_state_shares": {"O": 0.59, "Si": 0.07, "Hf": 0.21, "Ho": 0.1, "Be": 0.03}, "threshold_shift_V": -0.697, "largest_force_left_eV_per_angstrom": 0.097, "dopants": {"Be": {"effective_coordination_number": 2.98, "oxygen_bond_angstrom": 1.562, "share_of_its_oxygens_on_Si": 0.38, "share_of_its_oxygens_on_Hf": 0.56}, "Ho": {"effective_coordination_number": 5.03, "oxygen_bond_angstrom": 2.223, "share_of_its_oxygens_on_Si": 0.34, "share_of_its_oxygens_on_Hf": 0.66}}, "Si_O_Si_bridges": 39, "oxygens_on_one_Si": 18, "O_O_bonds": 0}, "structure_from_the_learned_potentials": {"cell_angstrom": [10.5, 10.5, 29.0], "elements": "O O O Si O O Si O O Si Si Si O O Si Si O Si O Si O Si Si Si O O Si O Si O O O Si Si O O Si O O Si O O Si O O O O O O O O O O Si O Si Si O O Si O O O O O O O O Si O O O O O O O Hf Hf Hf Hf Hf Hf O Hf O Hf O O O O Hf O Hf O O O Hf O O Hf O O O O O O Hf Hf O O O O Hf Hf O O O O O O O O O O Hf O O O O O Hf Hf Hf Hf O Hf O Hf O O O O O Hf O Ho O O Be Ho O Be O Be Ho Ho O Be O Be O Ho O O O O Ho O Be O O", "tags": "100100001000001110111101111100100010100001000010111100110001100001110101211222212111111212221122221122111111212121212111212221212211222212121221111111111111111111111111111", "positions_angstrom": [[8.651, 9.848, 13.998], [1.394, 6.51, 7.329], [8.62, 4.161, 5.072], [0.317, 6.65, 11.034], [8.257, 10.079, 8.612], [5.277, 7.773, 5.544], [3.845, 8.242, 6.112], [9.301, 0.424, 6.51], [5.489, 8.454, 9.885], [4.896, 7.31, 8.822], [1.675, 0.043, 8.698], [8.517, 4.153, 8.2], [9.757, 8.275, 7.243], [2.667, 0.768, 7.661], [6.536, 8.376, 11.119], [7.282, 4.787, 13.728], [7.377, 4.569, 12.116], [6.628, 7.547, 6.398], [4.031, 6.427, 9.919], [8.957, 0.152, 15.347], [4.016, 2.074, 9.825], [8.956, 5.938, 15.749], [4.367, 3.67, 6.115], [5.035, 9.937, 12.984], [0.302, 7.836, 12.14], [1.748, 5.855, 11.114], [8.102, 5.532, 11.04], [4.142, 7.08, 14.791], [2.022, 5.938, 5.947], [6.277, 7.185, 7.965], [7.341, 6.963, 11.038], [3.202, 4.806, 5.98], [3.911, 0.792, 6.65], [8.727, 9.536, 7.161], [6.506, 2.466, 9.432], [3.847, 7.892, 7.716], [1.504, 8.677, 12.834], [3.892, 2.138, 5.692], [4.679, 3.568, 7.704], [0.535, 7.675, 8.05], [0.061, 2.708, 6.241], [8.685, 5.405, 14.256], [7.195, 4.681, 5.742], [7.486, 8.92, 6.33], [1.434, 8.998, 8.294], [0.747, 5.16, 5.23], [6.181, 5.906, 14.095], [3.81, 9.864, 5.869], [0.072, 7.145, 9.518], [7.471, 9.666, 11.339], [1.787, 8.364, 14.468], [4.243, 0.226, 11.817], [7.202, 4.192, 7.28], [10.064, 4.243, 5.892], [9.652, 5.647, 11.476], [3.205, 6.547, 11.35], [5.148, 2.332, 8.633], [7.341, 6.294, 5.681], [0.371, 0.977, 8.496], [3.253, 1.219, 10.969], [2.197, 0.221, 10.201], [2.702, 7.331, 5.357], [9.688, 4.899, 7.343], [8.979, 2.593, 8.317], [5.714, 4.137, 5.264], [2.858, 8.014, 12.049], [3.958, 5.668, 12.512], [8.172, 4.838, 9.593], [9.943, 1.676, 7.365], [2.462, 2.229, 11.977], [5.21, 1.019, 7.646], [7.029, 3.363, 14.44], [9.982, 0.898, 23.928], [6.284, 0.439, 13.368], [8.677, 6.841, 19.05], [1.233, 3.291, 21.912], [2.986, 4.708, 22.393], [1.233, 2.046, 23.5], [8.239, 7.29, 23.503], [0.269, 2.954, 16.003], [6.485, 4.709, 22.393], [8.051, 8.69, 19.726], [5.138, 6.752, 17.933], [10.261, 0.403, 18.371], [0.937, 3.381, 14.069], [0.887, 8.197, 16.534], [4.629, 3.927, 18.222], [8.244, 8.54, 21.92], [1.913, 1.994, 16.352], [1.235, 5.819, 22.113], [9.986, 9.954, 22.406], [1.236, 8.54, 21.92], [1.441, 8.447, 19.815], [9.821, 7.285, 15.812], [9.989, 8.586, 23.882], [2.984, 8.588, 23.876], [8.234, 2.043, 23.498], [2.982, 3.341, 23.868], [2.5, 7.046, 16.658], [6.379, 0.388, 18.118], [9.983, 3.339, 23.873], [4.734, 0.57, 22.109], [1.371, 9.558, 18.07], [8.336, 0.218, 18.868], [10.181, 4.36, 20.249], [2.916, 9.867, 20.277], [4.858, 8.425, 19.744], [3.666, 2.769, 16.812], [4.736, 5.823, 22.105], [1.291, 10.226, 12.762], [6.482, 3.34, 23.864], [2.903, 1.79, 18.868], [2.982, 9.956, 22.402], [6.112, 1.716, 14.912], [2.989, 6.146, 23.921], [6.392, 9.84, 20.274], [8.236, 0.566, 22.114], [10.049, 9.336, 20.095], [0.034, 1.65, 19.906], [2.82, 4.524, 20.311], [2.984, 0.9, 23.924], [6.478, 7.29, 20.14], [1.232, 0.568, 22.115], [4.732, 3.296, 21.91], [6.484, 9.957, 22.401], [6.329, 2.039, 19.273], [6.486, 6.146, 23.92], [4.527, 10.011, 18.413], [8.24, 3.291, 21.912], [8.237, 5.819, 22.109], [10.038, 5.334, 18.545], [6.878, 5.817, 18.777], [4.733, 2.046, 23.494], [4.737, 7.292, 23.499], [9.985, 6.144, 23.925], [9.986, 4.706, 22.398], [5.278, 1.52, 16.778], [1.236, 7.291, 23.504], [3.144, 7.338, 19.797], [6.487, 8.588, 23.873], [6.878, 8.824, 17.855], [4.735, 8.545, 21.917], [6.482, 0.9, 23.922], [1.56, 3.039, 19.825], [1.307, 4.154, 18.12], [8.416, 2.652, 19.766], [4.268, 9.62, 14.372], [0.717, 7.06, 18.45], [3.36, 0.339, 19.109], [6.042, 7.646, 16.183], [9.729, 2.091, 17.483], [3.365, 8.409, 14.566], [6.344, 4.499, 20.185], [3.246, 6.148, 15.698], [0.302, 1.575, 12.86], [3.136, 5.626, 18.439], [4.276, 2.474, 14.702], [5.503, 3.367, 19.432], [7.549, 6.174, 16.566], [4.872, 6.405, 13.569], [8.255, 4.351, 18.419], [7.918, 1.023, 10.034], [7.506, 0.568, 16.076], [9.95, 9.906, 16.427], [9.757, 1.525, 14.876], [9.934, 4.843, 16.462], [2.962, 3.738, 13.558], [5.596, 8.432, 12.503], [8.091, 10.444, 12.66], [3.246, 4.629, 15.819], [8.876, 1.184, 11.988]]}, "structure_after_r2SCAN": {"cell_angstrom": [10.5, 10.5, 29.0], "elements": "O O O Si O O Si O O Si Si Si O O Si Si O Si O Si O Si Si Si O O Si O Si O O O Si Si O O Si O O Si O O Si O O O O O O O O O O Si O Si Si O O Si O O O O O O O O Si O O O O O O O Hf Hf Hf Hf Hf Hf O Hf O Hf O O O O Hf O Hf O O O Hf O O Hf O O O O O O Hf Hf O O O O Hf Hf O O O O O O O O O O Hf O O O O O Hf Hf Hf Hf O Hf O Hf O O O O O Hf O Ho O O Be Ho O Be O Be Ho Ho O Be O Be O Ho O O O O Ho O Be O O", "tags": "100100001000001110111101111100100010100001000010111100110001100001110101211222212111111212221122221122111111212121212111212221212211222212121221111111111111111111111111111", "positions_angstrom": [[8.799, 9.75, 13.852], [1.394, 6.51, 7.329], [8.62, 4.161, 5.072], [0.368, 6.597, 11.004], [8.257, 10.079, 8.612], [5.277, 7.773, 5.544], [3.845, 8.242, 6.112], [9.301, 0.424, 6.51], [5.49, 8.437, 9.889], [4.896, 7.31, 8.822], [1.675, 0.043, 8.698], [8.517, 4.153, 8.2], [9.757, 8.275, 7.243], [2.667, 0.768, 7.661], [6.594, 8.358, 11.076], [7.415, 4.753, 13.637], [7.408, 4.507, 12.027], [6.628, 7.547, 6.398], [4.074, 6.357, 9.86], [9.16, 0.067, 15.181], [4.011, 2.068, 9.788], [9.165, 5.88, 15.518], [4.367, 3.67, 6.115], [5.136, 9.933, 12.914], [0.377, 7.772, 12.116], [1.791, 5.789, 11.053], [8.14, 5.517, 11.006], [4.312, 7.087, 14.635], [2.022, 5.938, 5.947], [6.277, 7.185, 7.965], [7.39, 6.947, 11.006], [3.202, 4.806, 5.98], [3.911, 0.792, 6.65], [8.727, 9.536, 7.161], [6.507, 2.458, 9.432], [3.847, 7.892, 7.716], [1.603, 8.634, 12.739], [3.892, 2.138, 5.692], [4.679, 3.568, 7.704], [0.535, 7.675, 8.05], [0.061, 2.708, 6.241], [8.84, 5.428, 14.012], [7.195, 4.681, 5.742], [7.486, 8.92, 6.33], [1.434, 8.998, 8.294], [0.747, 5.16, 5.23], [6.301, 5.863, 13.992], [3.81, 9.864, 5.869], [0.088, 7.131, 9.507], [7.549, 9.637, 11.243], [1.944, 8.301, 14.342], [4.363, 0.176, 11.7], [7.202, 4.192, 7.28], [10.064, 4.243, 5.892], [9.697, 5.591, 11.409], [3.246, 6.484, 11.281], [5.148, 2.332, 8.633], [7.341, 6.294, 5.681], [0.371, 0.977, 8.496], [3.319, 1.168, 10.933], [2.224, 0.199, 10.188], [2.702, 7.331, 5.357], [9.688, 4.899, 7.343], [8.979, 2.593, 8.317], [5.714, 4.137, 5.264], [2.92, 7.977, 11.902], [4.03, 5.628, 12.434], [8.161, 4.86, 9.554], [9.943, 1.676, 7.365], [2.57, 2.17, 11.956], [5.21, 1.019, 7.646], [7.278, 3.356, 14.411], [10.248, 0.73, 23.634], [6.404, 0.41, 13.253], [8.91, 6.689, 18.772], [1.499, 3.123, 21.619], [3.251, 4.54, 22.1], [1.499, 1.878, 23.206], [8.505, 7.122, 23.21], [0.51, 2.879, 15.833], [6.751, 4.541, 22.099], [8.298, 8.537, 19.437], [5.355, 6.616, 17.676], [10.504, 0.258, 18.181], [1.052, 3.389, 13.896], [1.086, 8.1, 16.344], [4.868, 3.795, 17.995], [8.51, 8.372, 21.627], [2.162, 1.887, 15.979], [1.5, 5.651, 21.819], [10.252, 9.786, 22.112], [1.502, 8.372, 21.626], [1.706, 8.278, 19.56], [10.008, 7.23, 15.594], [10.255, 8.418, 23.589], [3.25, 8.42, 23.582], [8.5, 1.875, 23.204], [3.248, 3.173, 23.575], [2.703, 6.966, 16.476], [6.611, 0.245, 17.899], [10.249, 3.171, 23.58], [5.0, 0.402, 21.816], [1.639, 9.446, 17.842], [8.576, 0.093, 18.639], [10.451, 4.189, 19.951], [3.186, 9.701, 19.983], [5.084, 8.257, 19.469], [3.877, 2.633, 16.608], [5.002, 5.655, 21.811], [1.376, 10.18, 12.677], [6.748, 3.172, 23.57], [3.094, 1.604, 18.529], [3.248, 9.788, 22.109], [6.343, 1.69, 14.784], [3.255, 5.978, 23.628], [6.621, 9.684, 19.968], [8.502, 0.398, 21.82], [10.304, 9.174, 19.812], [0.27, 1.486, 19.719], [3.052, 4.35, 20.004], [3.25, 0.732, 23.631], [6.725, 7.145, 19.855], [1.498, 0.4, 21.822], [4.998, 3.128, 21.616], [6.75, 9.789, 22.108], [6.582, 1.907, 19.018], [6.752, 5.978, 23.627], [4.757, 9.821, 18.101], [8.506, 3.123, 21.618], [8.503, 5.651, 21.816], [10.258, 5.198, 18.278], [7.105, 5.665, 18.507], [4.999, 1.878, 23.2], [5.003, 7.124, 23.206], [10.251, 5.976, 23.632], [10.252, 4.538, 22.104], [5.464, 1.385, 16.58], [1.502, 7.123, 23.211], [3.386, 7.154, 19.535], [6.753, 8.42, 23.58], [7.161, 8.686, 17.563], [5.001, 8.377, 21.624], [6.748, 0.732, 23.629], [1.77, 2.891, 19.539], [1.545, 3.988, 17.793], [8.674, 2.505, 19.481], [4.334, 9.652, 14.275], [0.932, 6.916, 18.227], [3.554, 0.133, 18.753], [6.249, 7.514, 15.965], [10.009, 1.994, 17.332], [3.51, 8.401, 14.476], [6.604, 4.35, 19.922], [3.443, 6.103, 15.5], [0.44, 1.558, 12.732], [3.368, 5.475, 18.16], [4.534, 2.463, 14.511], [5.748, 3.222, 19.2], [7.756, 6.056, 16.339], [5.002, 6.381, 13.431], [8.492, 4.207, 18.153], [7.94, 1.029, 10.019], [7.734, 0.519, 15.917], [10.159, 9.812, 16.242], [9.969, 1.433, 14.717], [10.138, 4.77, 16.197], [3.099, 3.688, 13.481], [5.69, 8.412, 12.472], [8.277, 10.359, 12.525], [3.449, 4.586, 15.636], [9.014, 1.126, 11.878]]}, "notes_on_the_results": {"known_limit": "Where our DFT code holds a lanthanide's 4f shell in the core, it uses pslibrary's PAW files with an added f projector. That projector was set by agreement with VASP, so a repeat in VASP isn't wholly independent. "}, "run_times": ["melt and quench of 2 cells with the learned potential PET-MAD, 64 runs (171 atoms): 2,297 to 5,352 s each on 4 vCPUs (AMD EPYC, Intel Xeon).", "r²SCAN relaxation in our DFT code, 128 runs (171 atoms): 134 to 730 s each on 16 vCPUs (AMD EPYC, Intel Xeon).", "HSE06 single point in our DFT code, 4 runs (171 atoms): 404 to 484 s each on 16 vCPUs (AMD EPYC)."]}